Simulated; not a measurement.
{"formula": "CaB2C6", "space_group": "Fmm2", "property": "refractive index and optical absorption", "method": {"name": "r²SCAN by independent particles, moved to HSE06's gap, without excitons, local fields, phonons or spin–orbit coupling", "program": "dft", "known_error": "In our tests on 54 crystals with direct gaps over 1.2 eV, it missed the refractive index measured below the gap by 3% on average, while Abbe numbers were about a quarter too high, and absorption near the edge was often only half the measured."}, "notes": ["The onsets share the error of HSE06's gap. In our tests on 150 semiconductors to which it gave 1 to 4 eV, HSE06 missed the measured gap by 0.3 eV on average, and was up to about 1 eV too narrow in ionic ones.", "Coordinates of k are in the reciprocal axes of the conventional cell."], "structure": {"cell": {"a": 5.145, "b": 8.849, "c": 9.01}, "sites": [["Ca", "4a", 0, 0, 0], ["B", "8c", 0, 0.2422, 0.336], ["C", "8b", 0.25, 0.25, 0.0841], ["C", "8b", 0.25, 0.25, 0.4234], ["C", "8c", 0, 0.2483, 0.1648]], "relaxed_in": "r²SCAN", "starting_structure": "a calculated one from the Materials Project"}, "values": {"refractive_index_at_long_wavelengths": 2.97, "electronic_permittivity": 9.31, "refractive_index_at_589_nm": 3.08, "refractive_index_at_589_nm_by_polarisation": {"along a": 3.98, "along b": 2.06, "along c": 3.19}, "birefringence_at_long_wavelengths": 1.532, "birefringence_at_589_nm": 1.914, "abbe_number": null, "onset_of_direct_absorption_at_1_per_μm_eV": 1.02, "onset_above_band_gap_eV": 0.0, "onset_of_direct_absorption_at_10_per_μm_eV": 1.39, "direct_absorption_at_589_nm_per_μm": 24, "efficiency_of_an_ideal_solar_cell_0.5_μm_thick_by_direct_absorption_percent": 31.5}, "ground_state": {"method": "r²SCAN", "program": "dft", "energy_above_hull_meV_per_atom": 42, "magnetic_order": "none"}, "notes_on_the_results": {"notes": ["Every transition is moved up by 0.28 eV, which makes the least direct gap 1.02 eV, as in HSE06. That is also its band gap.", "The transition across r²SCAN's least direct gap, at a point near k = (0.33, 0, 1), is allowed: its Kane energy 2|p|²/m is 3.37 eV, as a mean over polarisations (5.1 along a, 0.00 along b and 5.1 along c).", "Some polarisation reaches 1 per μm at 1.02 eV, and at 2.52 eV all of them do, a spread of 1.49 eV. By axis, it is first reached at 1.02 eV along a, 2.52 eV along b and 1.02 eV along c.", "Up to 8 eV, the mean ε₂, smoothed, has a peak of 10 at 2.5 eV.", "Light of 589 nm lies above the direct gap, so the index there is the real part of a complex one, which we haven't tested and which can change fast with the wavelength. The mean index doesn't rise from 656 nm to 486, where it is 3.06 and 2.76, so it has no Abbe number.", "The mean indices, the absorption, its onsets and the efficiency are from n and k averaged over the three principal polarisations, whose permittivities are the eigenvalues of the complex tensor. The electronic permittivity is the mean of those eigenvalues in the static limit, and so needn't be the mean index squared. At 589 nm the three polarisations have indices of 2.06, 3.19 and 3.98, and coefficients 4πk/λ of 0.61, 34 and 37 per μm. Where the polarisations differ much, a real film or powder can be far from their mean, depending on its grains' size and orientation.", "Sunlight (AM1.5G) offers 46.9 mA/cm² above the band gap of 1.02 eV, of which a film 500 nm thick on a mirror, with no reflection at its front, absorbs 46.6. With only the radiative loss of a perfect absorber with that gap, a film's efficiency would be 31.5%.", "The remaining notes are on the crystal's structure and ground state.", "At its size, the gap in r²SCAN is typically 20 to 40% too narrow, by our tests, and can be under half the real one."]}, "run_times": {"this_property": ["HSE06 single point with band energies (9 atoms, 135 k-points, bands at 7 k-points): 24 s on 16 vCPUs (AMD EPYC).", "r²SCAN single point with independent-particle optics, 2 runs (9 atoms, 7×7×7 k-mesh): 13 s (1 k-point for the optics, 17 empty bands) and 81 s (30 empty bands) on 4 vCPUs (AMD EPYC).", "Together these used 13 vCPU-minutes."]}}